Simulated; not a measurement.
{"formula": "La8CoIr2", "space_group": "C2/m", "property": "optical response and colour of a metal", "method": {"name": "r²SCAN", "program": "dft", "known_error": "In our tests on 21 metals, its reflectance near 633 nm missed the measured one by 4 percentage points in the median, but by 19 to 28 in copper, TiN and AuAl₂, and in an earlier test by 38 in VN."}, "notes": ["The spectrum is that of independent particles, without local fields or spin–orbit coupling. The free electrons' damping isn't calculated, but taken as 0.1 eV. The transitions between bands are smeared by 0.1 eV, and their lifetimes, which would smooth peaks and dips, are left out.", "A reflectance is a flat surface's at normal incidence, and the colour is that of its mirror reflection in daylight. They and ε are means over polarisations. The film is free-standing and has that mean ε, and the sunlight is AM1.5G. The sphere is far smaller than the wavelength, and a value for a range is a mean over photon energy.", "r²SCAN misplaces the f levels of La, so the transitions from or to them are unreliable.", "The lowest plasmon is taken as the first energy at which ε₁ rises through zero with an ε₂ under 2, or under 5 if that zero is sharp. The strongest peak of energy loss can lie far higher. Over 8 eV ε₁ often grazes zero, so the plasmon can be many eV wide, and another zero could have counted. Its energy hasn't been tested against measurement.", "The remaining notes are on the crystal's structure and ground state.", "r²SCAN puts the magnetic metals Cr, Fe and Co too low in energy beside many of their compounds, so one that has been made can seem unstable, most of all where that element is among its competing phases."], "values": {"unscreened_plasma_energy_of_free_electrons_eV": 2.01, "least_unscreened_plasma_energy_over_polarisations_eV": 1.86, "polarisation_of_plasmon_and_onset": "in the direction in which the crystal conducts best", "lowest_plasmon_eV": 10.32, "interband_onset_eV": null, "reflectance_percent": {"450 nm": 49, "550 nm": 58, "633 nm": 62, "650 nm": 62}, "permittivity_at_633_nm": {"ε1": -7.0, "ε2": 20}, "interband_ε2": {"0.5 eV": 83, "0.75 eV": 49, "1 eV": 39, "1.25 eV": 33, "1.5 eV": 28, "2 eV": 19, "3 eV": 9.6, "5 eV": 6.0}, "plasmonic_quality_−ε1/ε2_at_633_nm": 0.35, "colour_CIELAB": {"L*": 81, "a*": 0, "b*": 8, "C*": 8}, "sunlight_absorbed_by_an_opaque_piece_percent": 40, "daylight_through_a_10_nm_film_percent": 28, "width_of_hyperbolic_range_eV": 0.0, "absorption_of_a_small_sphere_in_water_um2_per_um3": {"400 to 700 nm": 21, "700 to 1350 nm": 4.8}, "mean_interband_ε2_from_800_to_2500_nm": 43}, "structure": {"cell": {"a": 12.509, "b": 8.876, "c": 6.68, "beta": 103.28}, "sites": [["La", "4i", 0.1529, 0, 0.8044], ["La", "4i", 0.4143, 0, 0.2303], ["La", "8j", 0.1312, 0.2042, 0.2872], ["Co", "2a", 0, 0, 0], ["Ir", "4i", 0.3127, 0, 0.5631]], "relaxed_in": "r²SCAN", "starting_structure": "a calculated one from the Alexandria database"}, "ground_state": {"method": "r²SCAN", "program": "dft", "energy_above_hull_meV_per_atom": 55, "magnetic_order": "none"}, "notes_on_the_results": {"notes": ["The free electrons' plasma energy is 2.01 eV (2.1 along b, 2.1 nearly perpendicular to the ab plane and 1.9 at 4° from a). The plasmon is given for light polarised in the direction in which the crystal conducts best. With the transitions between bands, the lowest plasmon lies at 10.32 eV, where that polarisation's ε₁ rises through zero and ε₂, with the free electrons' part, is 0.63.", "For light polarised in the direction in which the crystal conducts best, the ε₂ of the transitions between bands is already over 1 at 0.3 eV, the lowest energy that is looked at, so no onset is given. A clear window, in which it stays under 1 just above the plasmon, is looked for only where the plasmon lies under 5 eV.", "The absorption of a small sphere of it in water has no strong, clear peak between 0.5 and 5 eV, but rises to 91 μm² per μm³ by 5 eV. The sphere's plasmon needs ε₁ near −3.5 and a small ε₂.", "From 0.67 eV to 1.39 eV, ε₁ is negative for one polarisation and positive for another, and that is the widest of several such stretches. But to count as hyperbolic it has to be larger in size than ε₂ in both, and no such range is 0.05 eV wide. Within that stretch it comes nearest at 0.84 eV, where ε is −11 + 50i along b and 7.4 + 37i at 46° from c."]}, "run_times": {"this_property": ["r²SCAN single point with independent-particle optics (11 atoms, 180 k-points, 45-point k-mesh for the optics, 278 bands, k·p interpolation between the k-points): 78 s on 16 vCPUs (AMD EPYC)."]}}